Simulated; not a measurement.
{"formula": "WO(P2O7)", "space_group": "C2/m", "property": "Seebeck coefficient against doping and temperature", "of": {"carriers": "electrons"}, "method": {"name": "Boltzmann equation at a constant relaxation time, on r²SCAN's bands with spin–orbit coupling and without rVV10", "program": "The DFT code and BoltzTraP2 26.3.1"}, "notes": ["BoltzTraP2 interpolated the bands from 401 k-points that symmetry leaves distinct, and misses further points near the edges by about 1 meV.", "Each mass is that of one parabolic band with as many electrons and the same conductivity or Seebeck coefficient.", "While one sign of carrier conducts, the coefficient depends on how the relaxation time changes with energy, and not on its length. The second set of values has scattering in proportion to the density of states, which in doped crystals missed measurements by more, nearly always falling short, and sometimes had the wrong sign.", "The highest power factor is sought among the dopings of 10¹⁷ to 10²¹ per cm³ that give the coefficient the carriers' own sign, and leave the Fermi level within 0.5 eV of the gap.", "Doping only moves the Fermi level in the static crystal's bands, which is crude at 10²¹ per cm³. Phonon drag and polarons are left out, and whether the crystal can be so doped or so heated isn't calculated.", "The remaining notes are on the crystal's structure and ground state.", "The gap in r²SCAN+rVV10 is typically 20 to 30% too narrow, by our tests."], "caution": "Some of these results are doubtful; see the notes after them.", "values": {"net_doping_per_cm3": [1e+18, 1e+19, 1e+20, 1e+21], "seebeck_coefficient_microvolt_per_K": {"300 K": [-660, -462, -271, -107], "600 K": [-741, -542, -345, -151], "900 K": [-770, -572, -373, -173]}, "seebeck_coefficient_with_scattering_by_density_of_states_microvolt_per_K": {"300 K": [-584, -387, -202, -96], "600 K": [-716, -518, -324, -160], "900 K": [-772, -574, -377, -189]}, "seebeck_coefficient_by_axis_microvolt_per_K": {"best conducting": {"300 K": [-665, -468, -276, -110], "600 K": [-744, -546, -348, -153], "900 K": [-773, -574, -376, -175]}, "second": {"300 K": [-598, -400, -205, -27], "600 K": [-658, -459, -261, -56], "900 K": [-684, -485, -286, -77]}, "third": {"300 K": [-591, -393, -200, -31], "600 K": [-658, -460, -262, -63], "900 K": [-688, -489, -290, -86]}}, "conductivity_over_relaxation_time_1e18_per_ohm_m_s": {"300 K": [0.022, 0.22, 2.1, 19], "600 K": [0.019, 0.19, 1.9, 18], "900 K": [0.018, 0.18, 1.8, 17]}, "conductivity_over_relaxation_time_by_axis_1e18_per_ohm_m_s": {"best conducting": {"300 K": [0.06, 0.6, 5.9, 56], "600 K": [0.055, 0.55, 5.5, 53], "900 K": [0.052, 0.52, 5.2, 50]}, "second": {"300 K": [0.0041, 0.04, 0.36, 1.7], "600 K": [0.002, 0.02, 0.19, 1.1], "900 K": [0.0012, 0.012, 0.12, 0.78]}, "third": {"300 K": [0.00095, 0.0093, 0.083, 0.37], "600 K": [0.00045, 0.0045, 0.043, 0.25], "900 K": [0.00029, 0.0029, 0.027, 0.18]}}, "fermi_level_above_the_conduction_band_bottom_eV": {"300 K": [-0.13, -0.07, 0.0, 0.09], "600 K": [-0.32, -0.2, -0.08, 0.07], "900 K": [-0.53, -0.35, -0.16, 0.04]}, "conductivity_mass_in_electron_masses": {"300 K": [1.3, 1.3, 1.3, 1.5], "600 K": [1.5, 1.5, 1.5, 1.6], "900 K": [1.6, 1.6, 1.6, 1.6]}, "seebeck_mass_in_electron_masses": {"300 K": [3.6, 3.6, 3.7, 3.9], "600 K": [3.4, 3.4, 3.4, 3.1], "900 K": [2.8, 2.8, 2.8, 2.5]}, "highest_power_factor_over_relaxation_time_1e10_W_per_m_K2_s": {"300 K": 24, "600 K": 42, "900 K": 52}, "doping_at_that_power_factor_per_cm3": {"300 K": 6e+20, "600 K": 7e+20, "900 K": 9e+20}, "seebeck_coefficient_at_that_power_factor_microvolt_per_K": {"300 K": -140, "600 K": -177, "900 K": -183}, "gap_of_these_bands_eV": 2.52}, "structure": {"cell": {"a": 15.392, "b": 5.148, "c": 6.901, "beta": 102.55}, "sites": [["W", "4i", 0.0996, 0, 0.2943], ["P", "4i", 0.3365, 0, 0.9531], ["P", "4i", 0.3406, 0, 0.3866], ["O", "4i", 0.0126, 0, 0.7554], ["O", "4i", 0.2424, 0, 0.3611], ["O", "4i", 0.24, 0, 0.8814], ["O", "4i", 0.3733, 0, 0.1872], ["O", "8j", 0.112, 0.2648, 0.1089], ["O", "8j", 0.1142, 0.2621, 0.5012]], "relaxed_in": "r²SCAN+rVV10", "starting_structure": "a calculated one from the Materials Project"}, "ground_state": {"method": "r²SCAN+rVV10", "program": "dft", "energy_above_hull_meV_per_atom": 0, "magnetic_order": "none"}, "notes_on_the_results": {"notes": ["The bands have a gap of 2.52 eV, against a gap of 2.53 eV without spin–orbit coupling.", "Within 0.3 eV of their bottom, the conduction bands have minima at the zone-boundary point k = (1, 0, 0) (one valley) and at Γ (one valley, 0.07 eV higher). Here k is in the reciprocal axes of the conventional cell. Valleys with a barrier of under 15 meV between them count as one.", "The values without an axis are for grains of all orientations side by side. In so low a symmetry the axes are the conductivity's principal ones, which are found anew at each doping and temperature. It can conduct under 5% as well along the second and along the third as it does at best, so the coefficient there is of little use."], "on_the_method": {"known_error": "In our only tests with gaps over 1 eV in r²SCAN, on three oxides and TiCoSb, whose gaps reach 2.2 eV, it fell short of all 14 measured coefficients, typically by a third."}}, "run_times": {"this_property": ["r²SCAN single point (22 atoms, 48 k-points): 15 s on 4 vCPUs (AMD EPYC).", "r²SCAN single point (22 atoms, 144 k-points): 9 s on 16 vCPUs (AMD EPYC).", "r²SCAN single point with band energies, 2 runs (22 atoms, 48 k-points): 7 s (bands at 38 k-points) and 10 s (bands at 78 k-points) on 16 vCPUs (AMD EPYC).", "r²SCAN+SOC single point with band energies, 3 runs (22 atoms, 48 k-points): from 22 s (bands at 46 k-points) to 1.7 min (bands at 256 k-points) on 16 vCPUs (AMD EPYC), summing to 3.0 min.", "BoltzTraP2, band interpolation and Boltzmann transport (22 atoms, 11 bands, 401 irreducible k-points): 4 s on 4 vCPUs (AMD EPYC).", "BoltzTraP2, band interpolation and search for valleys (22 atoms, 11 bands, 401 irreducible k-points): 3 s on 4 vCPUs (AMD EPYC).", "Together these used 57 vCPU-minutes."]}}